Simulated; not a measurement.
{"formula": "InNb6Te8", "space_group": "P-6", "property": "Bader charges", "method": {"name": "r²SCAN, with Bader's analysis of the density", "program": "our DFT code", "known_error": "In our tests on over 100 crystals, our DFT code's and VASP's mean charges of an element differed by 0.01 e in the median, and by about 0.3 e at most, in perchlorates, where our DFT code's match a calculation with all the electrons."}, "notes": ["Sites are numbered by element in the order of the structure's list, and are given only where an element's atoms differ by 0.05 e or more.", "A Bader charge is not an oxidation state: in a salt it's usually smaller, and in an alloy it also counts how the atoms share the space.", "Our own script averages the atoms' charges, and gives any maximum of the density on a bond between two like atoms of a non-metal or metalloid to those atoms.", "Electrons between the atoms, as in an electride, count as an atom's unless the density has a maximum there.", "The values leave out spin–orbit coupling."], "structure": {"cell": {"a": 10.811, "c": 3.672}, "sites": [["In", "1a", 0, 0, 0], ["Nb", "3j", 0.4869, 0.0998, 0], ["Nb", "3k", 0.0997, 0.6102, 0.5], ["Te", "1c", "1/3", "2/3", 0], ["Te", "1f", "2/3", "1/3", 0.5], ["Te", "3j", 0.3383, 0.275, 0], ["Te", "3k", 0.0636, 0.3355, 0.5]], "relaxed_in": "r²SCAN", "starting_structure": "a calculated one from the Alexandria database"}, "values": {"mean_charges_e": {"In": 0.48, "Nb": 0.97, "Te": -0.79}, "charges_of_unlike_sites_e": {"Te1": -0.94, "Te2": -0.94, "Te3": -0.73, "Te4": -0.74}, "mean_basin_volumes_Å3": {"In": 30.5, "Nb": 16.2, "Te": 30.5}}, "ground_state": {"method": "r²SCAN", "program": "our DFT code", "energy_above_hull_meV_per_atom": 23, "magnetic_order": "none"}, "run_times": {"this_property": ["Our DFT code, r²SCAN single point with Bader charges (15 atoms, 350 k-points): 22 s on 16 vCPUs (AMD EPYC)."]}}